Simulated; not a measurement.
{"formula": "AgBIF4", "space_group": "C2/m", "property": "electric field gradients and quadrupole couplings", "method": {"name": "r²SCAN+rVV10", "program": "dft", "known_error": "In our tests on 74 crystals, 83 quadrupole couplings of various elements lay typically 10% from the measured ones, and within 25% four times in five, though small ones can be far off."}, "notes": ["The gradients are for atoms at rest. Vzz is the tensor's principal value of largest size. A coupling is the size of eQVzz/h, for the isotope's tabulated quadrupole moment Q (Stone, IAEA, INDC(NDS)-0833, 2021). A site's number counts its element's sites in the structure's order.", "Spin–orbit coupling is left out, which can move the gradients at and beside I. In our tests it moved some heavy elements' by next to nothing, and Bi's in Bi₂Se₃ by over half.", "The remaining notes are on the crystal's structure and ground state.", "With spin–orbit coupling a gap in r²SCAN+rVV10 is usually too narrow, so it needn't be nearer the real one than the gap without."], "caution": "The crystal's structure or ground state is in some doubt; see the notes after the results.", "values": {"sites": {"Ag": {"Vzz_1e21_V_per_m2": 6.01, "asymmetry": 0.08}, "B": {"Vzz_1e21_V_per_m2": -0.43, "asymmetry": 0.33, "isotope": "11B", "quadrupole_coupling_size_MHz": 0.421, "highest_NQR_line_MHz": 0.215}, "I": {"Vzz_1e21_V_per_m2": 110, "asymmetry": 0.62, "Vzz_axis": "towards a neighbouring I", "isotope": "127I", "quadrupole_coupling_size_MHz": 1836, "highest_NQR_line_MHz": 517}, "F1": {"Vzz_1e21_V_per_m2": 16.5, "asymmetry": 0.06}, "F2": {"Vzz_1e21_V_per_m2": 15.7, "asymmetry": 0.06}, "F3": {"Vzz_1e21_V_per_m2": 14.2, "asymmetry": 0.28}}}, "structure": {"cell": {"a": 10.348, "b": 7.334, "c": 6.049, "beta": 98.06}, "sites": [["Ag", "4i", 0.2203, 0, 0.1546], ["B", "4i", 0.3782, 0, 0.7553], ["I", "4i", 0.0353, 0, 0.7353], ["F", "4i", 0.3084, 0, 0.5388], ["F", "4i", 0.51, 0, 0.751], ["F", "8j", 0.1614, 0.3456, 0.1288]], "relaxed_in": "r²SCAN+rVV10", "starting_structure": "a calculated one from the Alexandria database"}, "ground_state": {"method": "r²SCAN+rVV10", "program": "dft", "energy_above_hull_meV_per_atom": 38, "magnetic_order": "none"}, "notes_on_the_results": {"notes": ["By Löwdin's projections, I's p orbital along the axis of Vzz holds 1.20 electrons, and the two across it 1.86 each on average. These counts move charge from anions to cations, so they compare only between sites with like neighbours, and to about 0.03 electron. In our tests such counts followed large changes of a gradient, but not always those of about 10%.", "The remaining notes are on the crystal's structure and ground state.", "In r²SCAN+rVV10, a gap as narrow as this crystal's is often half the real one, or less."]}, "run_times": {"this_property": ["r²SCAN+rVV10 single point with electric field gradients (14 atoms, 180 k-points): 11 s on 16 vCPUs (Intel Xeon).", "r²SCAN+rVV10 single point (14 atoms, 180 k-points): 15 s on 16 vCPUs (Intel Xeon).", "Together these used 6.9 vCPU-minutes."]}}